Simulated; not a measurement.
{"formula": "Ba2HoCu4O8", "space_group": "Cmmm", "property": "band gap", "method": {"name": "HSE06, without phonons or spin–orbit coupling", "program": "our DFT code", "known_error": "In our tests HSE06 left no gap in two magnets that are measured to have one of about 1 eV or more."}, "notes": ["The calculation keeps the crystal's symmetry, so it could miss a gap that needs orbitals or charges to order, or atoms to pair.", "The remaining notes are on the crystal's structure and ground state.", "Ho is calculated as trivalent, with its 4f electrons held in the core, so their moment and levels are left out. Its PAW file is pslibrary's, regenerated with an added f projector that was set by agreement with VASP.", "Without a U, r²SCAN can turn an insulating oxide or halide with moments into a metal.", "r²SCAN can give a metal moments that are too large, or that the real one lacks, and can choose the wrong order."], "caution": "Some of these results are doubtful; see the notes after them.", "structure": {"cell": {"a": 3.849, "b": 27.079, "c": 3.847}, "sites": [["Ba", "4i", 0, 0.1349, 0], ["Ho", "2a", 0, 0, 0], ["Cu", "4j", 0, 0.2872, 0.5], ["Cu", "4j", 0, 0.4397, 0.5], ["O", "4i", 0, 0.4478, 0], ["O", "4j", 0, 0.0519, 0.5], ["O", "4j", 0, 0.2182, 0.5], ["O", "4j", 0, 0.3545, 0.5]], "relaxed_in": "r²SCAN", "starting_structure": "a calculated one from the Materials Project"}, "values": {"band_gap_eV": 0.0, "sizes_of_the_largest_moments_within_atomic_spheres_μB": {"Cu": 0.68}}, "ground_state": {"method": "r²SCAN", "program": "our DFT code", "energy_above_hull_meV_per_atom": 0, "band_gap_eV": 0.0, "magnetic_order_without_4f_moments": "antiferromagnetic"}, "notes_on_the_results": {"notes": ["HSE06's run for the gap ends with other moments than the ground state's: the net moment per formula unit goes from 0.00 to 1.00 μB and the moment on one Cu goes from 0.02 to 0.50 μB."]}, "run_times": {"this_property": ["Our DFT code, HSE06 single point with band energies, 4 runs (30 atoms, 48 k-points, spin-polarised): from 64 min (bands at 1 k-point) to 75 min (bands at 14 k-points) on 32 vCPUs (AMD EPYC), summing to 4.6 h.", "Our DFT code, PBEsol+U single point, 2 runs (30 atoms, 9 k-points, spin-polarised): 31 to 35 s each on 4 vCPUs (AMD EPYC).", "Our DFT code, PBEsol+U single point (30 atoms, 9 k-points, spin-polarised): 53 s on 16 vCPUs (AMD EPYC).", "Our DFT code, PBEsol+U search for the lowest filling of the orbitals (30 atoms, 9 k-points, spin-polarised, light settings): 24 s on 4 vCPUs (AMD EPYC).", "Together these used 149 vCPU-hours."]}}